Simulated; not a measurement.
{"formula": "SiAs", "space_group": "C2/m", "property": "point defect", "of": {"defect": "As vacancy", "site": ["As", "4i", 0.3496, 0, 0.9524]}, "method": {"name": "HSE06 supercell at one k-point, with the atoms held where r²SCAN+rVV10 left them after a search in PBEsol, and corrected for its size", "program": "VASP 6.6.1, with our DFT code for the band gap and the permittivities, and pydefect 0.10.1 for the correction", "known_error": "This sort of defect wasn't checked systematically, but donors' levels deeper than 0.1 eV were 0.3 eV from measured ones on average, and anion vacancies' 0.5 eV."}, "notes": ["Charges from +3 to −3 were calculated, in a supercell of 48 atoms whose images lie 9.8 Å apart. There, at one mean-value k-point, away from Γ, VASP relaxed 23 defect structures with PBEsol, and then, with r²SCAN+rVV10, the best at each charge that the defect held. A relaxation stops, often at its first step in the second functional, once it is predicted to gain under 4 meV more in the first or 8 meV in the second, and that gain is counted. One that runs out of steps may have up to 50 meV left. The size correction (after Kumagai and Oba) uses a static permittivity of 7.7 to 11.7 by axis. Of three sites it is on the one that is lowest at a charge of +1, by 0.06 and 0.21 eV in PBEsol. Its other charges were started only there, and on another site its levels may differ.", "The remaining notes are on the crystal's structure and ground state.", "The gap in r²SCAN+rVV10 is typically 20 to 30% too narrow, by our tests."], "caution": "Some of these results are doubtful; see the notes after them.", "structure": {"cell": {"a": 16.235, "b": 3.67, "c": 9.63, "beta": 107.04}, "sites": [["Si", "4i", 0.0665, 0, 0.0901], ["Si", "4i", 0.2629, 0, 0.7063], ["Si", "4i", 0.368, 0, 0.5853], ["As", "4i", 0.0383, 0, 0.322], ["As", "4i", 0.3342, 0, 0.3282], ["As", "4i", 0.3496, 0, 0.9524]], "relaxed_in": "r²SCAN+rVV10", "starting_structure": "a calculated one from the Open Quantum Materials Database"}, "values": {"host_band_gap_eV": 1.52, "stable_charges": [1, 0, -1], "further_charges_may_be_stable": true, "transition_levels": [{"charges": "+1/0", "above_valence_band_eV": 0.17, "below_conduction_band_eV": 1.35}, {"charges": "0/-1", "above_valence_band_eV": 0.56, "below_conduction_band_eV": 0.96}]}, "ground_state": {"method": "r²SCAN+rVV10", "program": "our DFT code", "energy_above_hull_meV_per_atom": 0, "magnetic_order": "none"}, "notes_on_the_results": {"notes": ["VASP then ran HSE06 on five of the defect's structures and on the perfect cell, with the atoms held. Those are the states that were stable in r²SCAN or might become so, and the hybrid hasn't tested any other charge. The valence-band top is the perfect cell's highest level, moved by r²SCAN's step from its k-point to the true top, and the gap of 1.5 eV is HSE06's by our DFT code.", "As the Fermi level rises through the gap, the defect's charge seems to go from +1 to 0, then −1. (+1/0) lies 0.17 eV above the valence-band top and 1.35 eV below the conduction-band bottom. (0/−1) lies 0.56 eV above the valence-band top and 0.96 eV below the conduction-band bottom.", "Counting from the valence-band top, the study from r²SCAN+rVV10's energies, in the same gap, has (+1/0) at 0.12 eV; (0/−1) at 0.52 eV; (−1/−2) at 1.50 eV.", "At a charge of +1, its 3 nearest Si (at first 2.39 Å away) move about 0.15 Å inwards. At a charge of 0, with one unpaired electron and 39% of the atoms' spin on two Si, its 3 nearest Si (at first 2.39 Å away) move by 0.1 to 0.5 Å inwards. At a charge of −1, its 3 nearest Si (at first 2.39 Å away) move by 0.1 to 0.7 Å inwards.", "The study in r²SCAN has these doubts, which the hybrid hasn't tested. A separate search, for the crystal's doping limits, found this defect lower, with a formation energy at the valence-band top of 4.25 eV at a charge of −2, though perhaps on another site. So a stable charge or a level may be missing or wrong here."]}, "run_times": {"this_property": ["Our DFT code, r²SCAN single point, 2 runs (12 atoms): 6 s (36 k-points) and 26 s (144 k-points) on 4 vCPUs (Intel Xeon).", "Our DFT code, r²SCAN single point with band energies, 5 runs (12 atoms): from 7 s (36 k-points, bands at 15 k-points) to 22 s (36 k-points, bands at 90 k-points) on 4 vCPUs, summing to 61 s.", "Our DFT code, HSE06 single point with band energies (12 atoms, 60 k-points, bands at 4 k-points): 1.9 min on 16 vCPUs (AMD EPYC).", "Our DFT code, r²SCAN DFPT Γ-point phonons, permittivity and Born charges with their ground state (12 atoms, 96 k-points, further k-points of its own for the field's response): 77 s on 16 vCPUs (AMD EPYC).", "pydefect, finite-size charge corrections, 28 runs: 2 to 3 s each on 4 vCPUs (AMD EPYC), summing to 72 s.", "Its runs, timed or not, include those on the perfect crystal, and the semilocal search for the defect's structures."]}}